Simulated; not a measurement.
{"formula": "PuGa3", "space_group": "R-3m", "property": "magnetic ground state among collinear orders", "method": {"name": "r²SCAN", "program": "dft", "known_error": "On compounds of Ce, Yb and the actinides in our tests, it told rightly whether a magnet has a net moment or is an antiferromagnet in 29 of 41, and gave moments to 30 of 43 that have no magnetic order."}, "notes": ["The moments are spins alone, and a site's is that within a sphere whose radius is about 0.4 of its atom's shortest bond.", "A label such as Pu1 counts that element's sites, in the structure's order.", "The values with spin–orbit coupling rest on a further run, with no atom moved and the spins started along c. All the others leave it out. A small change in an actinide's spin doesn't show that the coupling matters little.", "A partly filled 5f shell has several states in r²SCAN, and a calculation can end in one that is up to 0.1 eV per atom above the lowest, with another gap and another ranking of the magnetic orders. In our tests, r²SCAN's volumes for metals with moments on plutonium ran from 6% too small to 10% too large.", "The moments on plutonium are the spins alone, without the orbital moment, which opposes the spin and is usually as large or larger. The real moments on plutonium, and their order, may be quite different, and in many such metals they vanish. With five 5f electrons plutonium's real moment is about 1 μB at most, and with six it is zero, so a larger spin here doesn't mean a larger real moment.", "The fillings of the 5f orbitals in these states weren't compared, so some of the difference between them may not be a coupling of the spins.", "DFT can miss strong correlation in the 5f bands of plutonium, so the real states at the Fermi level may be quite different.", "r²SCAN can give a metal moments that are too large, or that the real one lacks, and can choose the wrong order."], "caution": "Some of these results are doubtful; see the notes after them.", "values": {"magnetic_order": "antiferromagnetic", "kind_of_order_is_decided_in_this_method": true, "net_moment_μB_per_formula_unit": 0.0, "site_moments_μB": {"Pu1": [4.89, -4.89], "Pu2": [4.95, -4.95]}, "with_spin_orbit": {"sizes_of_spin_moments_μB": {"Pu": 4.67}}, "without_it_on_the_same_k_points": {"sizes_of_spin_moments_μB": {"Pu": 4.92}}, "list_of_orders": [{"order": "the ground state's order (spins opposed in 1/3 of the Pu1–Pu1 pairs at 4.15 Å, 2/3 of the Pu1–Pu2 pairs at 4.29 Å and 2/3 of the Pu2–Pu2 pairs at 4.40 Å)", "energy_meV_per_magnetic_atom": -86}, {"order": "spins opposed in 2/3 of the Pu1–Pu1 pairs at 4.15 Å, 2/3 of the Pu1–Pu2 pairs at 4.29 Å and 2/3 of the Pu2–Pu2 pairs at 4.40 Å", "energy_meV_per_magnetic_atom": -79}, {"order": "spins opposed in 2/3 of the Pu1–Pu1 pairs at 4.15 Å, 1/3 of the Pu1–Pu2 pairs at 4.29 Å and 1/3 of the Pu2–Pu2 pairs at 4.40 Å", "energy_meV_per_magnetic_atom": -67}, {"order": "spins opposed in all of the Pu1–Pu1 pairs at 4.15 Å, all of the Pu1–Pu2 pairs at 4.29 Å and all of the Pu2–Pu2 pairs at 4.40 Å", "energy_meV_per_magnetic_atom": -61}, {"order": "parallel spins", "energy_meV_per_magnetic_atom": 0}]}, "structure": {"cell": {"a": 6.196, "c": 28.022}, "sites": [["Pu", "6c", 0, 0, 0.1306], ["Pu", "6c", 0, 0, 0.2877], ["Ga", "18h", 0.144, 0.856, 0.4573], ["Ga", "18h", 0.1631, 0.8369, 0.0419]], "relaxed_in": "r²SCAN", "starting_structure": "a calculated one from the Materials Project"}, "ground_state": {"method": "r²SCAN", "program": "dft", "energy_above_hull_meV_per_atom": 8}, "notes_on_the_results": {"notes": ["By their coarse meshes of k-points, the list's energies can be several meV off.", "The crystal lies 8 meV per atom above another structure of this formula, one from the Materials Project in space group P6_3/mmc.", "Spins are opposed in 1/3 of the Pu1–Pu1 pairs at 4.11 Å and in 2/3 of the Pu1–Pu2 pairs at 4.30 Å.", "This is the lowest state found from 18 collinear starts. The list's distances and energies, per Pu, are from rougher runs with fewer k-points, on the structure to which parallel spins first relaxed. With the two compared states relaxed and with the full k-points, this state lies 84 meV per Pu below parallel spins. The list leaves out further states, from −66 up.", "Parallel spins gain 13.3 meV per Pu by a distortion that changes the crystal's symmetry, to which an opposed order led, and the comparison allows for that. Much of that gain may come from another filling of the f orbitals, and not from the atoms' moves.", "In its magnetic order, a distortion strains the crystal by up to 1.1% and shifts atoms by up to 0.06 Å, which is averaged out in the structure that is given."]}}